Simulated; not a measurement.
{"formula": "BaMoO4", "space_group": "I4_1/amd", "property": "electronic permittivity and Born charges", "method": {"name": "HSE06 perturbation theory, with the ions held, on the structure from r²SCAN", "program": "dft", "known_error": "In our tests of HSE06 on 19 crystals without moments, the electronic permittivity was typically 2% from the measured one, and at worst 35% too low."}, "notes": ["Those differ slightly, which adds to the error of any difference between the runs, and can by itself fail a check.", "The indices and the reflectance, at normal incidence, hold well below the gap and above the vibrations, and the polarisability is by Clausius and Mossotti's relation. A single permittivity is a mean over directions, and the single index and the reflectance follow from the mean electronic permittivity. The principal indices are listed lowest first, and the birefringence is their spread.", "Tensors have x along a and y in the plane of a and b, and a Born tensor is that of the atom at its site's listed position, with a row for each direction of the field.", "The structure's stability wasn't tested in HSE06.", "The remaining notes are on the crystal's structure and ground state.", "In a wide-gap oxide of Ti, V, Nb, Ta, Mo or W, the gap in r²SCAN is typically 0 to 15% below the measured edge of absorption, by our tests."], "caution": "Some of these results are doubtful; see the notes after them.", "structure": {"origin_choice": 2, "cell": {"a": 8.018, "c": 7.14}, "sites": [["Ba", "4a", 0, 0.75, 0.125], ["Mo", "4b", 0, 0.25, 0.375], ["O", "16h", 0, 0.076, 0.2227]], "relaxed_in": "r²SCAN", "starting_structure": "a calculated one from the Open Quantum Materials Database"}, "values": {"electronic_permittivity": 2.9, "refractive_index": 1.7, "principal_refractive_indices": [1.666, 1.666, 1.777], "birefringence": 0.111, "reflectance_below_the_gap": 0.068, "electronic_polarisability_Å3_per_formula_unit": 10.6, "electronic_permittivity_tensor": [[2.78, 0, 0], [0, 2.78, 0], [0, 0, 3.16]], "born_charges_e": [{"site": "Ba", "mean": 2.97, "tensor": [[2.76, 0, 0], [0, 2.76, 0], [0, 0, 3.38]]}, {"site": "Mo", "mean": 3.78, "tensor": [[3.51, 0, 0], [0, 3.51, 0], [0, 0, 4.32]]}, {"site": "O", "mean": -1.69, "tensor": [[-0.67, 0, 0], [0, -2.46, -1.04], [0, -1.11, -1.93]]}]}, "ground_state": {"method": "r²SCAN", "program": "dft", "energy_above_hull_meV_per_atom": 35, "magnetic_order": "none"}, "notes_on_the_results": {"notes": ["The field's k-mesh was a little too coarse. So HSE06's response is corrected by two thirds of the change that r²SCAN shows from that mesh to a converged one, since HSE06's electronic permittivity changed by about that share in our tests. Uncorrected, the mean electronic permittivity is 2.89.", "The remaining notes are on the crystal's structure and ground state.", "The crystal lies 35 meV per atom above another structure of this formula, a measured one (COD 2300459) in space group I4_1/a."]}, "run_times": {"this_property": ["HSE06 single point (12 atoms, 16 k-points): 10 s on 16 vCPUs (AMD EPYC).", "HSE06 DFPT permittivity and Born charges with their ground state (12 atoms, 16 k-points): 2.9 min on 16 vCPUs (AMD EPYC).", "r²SCAN DFPT permittivity and Born charges with their ground state (12 atoms, 16 k-points): 46 s on 4 vCPUs (AMD EPYC).", "r²SCAN DFPT permittivity and Born charges with their ground state (12 atoms, 45 k-points, further k-points of its own for the field's response): 9 s on 16 vCPUs (AMD EPYC).", "Together these used 55 vCPU-minutes."]}}